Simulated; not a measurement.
{"formula": "Sr8Ag", "space_group": "I4/mmm", "property": "electric field gradients and quadrupole couplings", "method": {"name": "r²SCAN", "program": "dft", "known_error": "In our tests on 74 crystals, 83 quadrupole couplings of various elements lay typically 10% from the measured ones, and within 25% four times in five, though small ones can be far off."}, "notes": ["The gradients are for atoms at rest. Vzz is the tensor's principal value of largest size. A coupling is the size of eQVzz/h, for the isotope's tabulated quadrupole moment Q (Stone, IAEA, INDC(NDS)-0833, 2021). A site's number counts its element's sites in the structure's order."], "caution": "Some of these results are doubtful; see the notes after them.", "values": {"sites": {"Sr1": {"Vzz_1e21_V_per_m2": -2.28, "asymmetry": 0.67, "Vzz_axis": "at right angles to c", "isotope": "87Sr", "quadrupole_coupling_size_MHz": 16.8, "highest_NQR_line_MHz": 2.7}, "Sr2": {"Vzz_1e21_V_per_m2": -1.69, "asymmetry": 0.34, "Vzz_axis": "along c", "isotope": "87Sr", "quadrupole_coupling_size_MHz": 12.5, "highest_NQR_line_MHz": 2.06}, "Ag": {"Vzz_1e21_V_per_m2": 6.68, "asymmetry": 0.0}}}, "structure": {"cell": {"a": 14.062, "c": 4.493}, "sites": [["Sr", "8h", 0.3538, 0.3538, 0], ["Sr", "8i", 0.3356, 0, 0], ["Ag", "2a", 0, 0, 0]], "relaxed_in": "r²SCAN", "starting_structure": "a calculated one from the Alexandria database"}, "ground_state": {"method": "r²SCAN", "program": "dft", "energy_above_hull_meV_per_atom": 108, "magnetic_order": "none"}, "notes_on_the_results": {"notes": ["At Ag, a coarser mesh of k-points may change the gradient by up to a quarter, or by 0.04 × 10²¹ V/m² where it is small."]}, "run_times": {"this_property": ["r²SCAN single point with electric field gradients, 2 runs (9 atoms): 11 s (1,029 k-points) and 15 s (648 k-points) on 16 vCPUs."]}}